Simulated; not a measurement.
{"formula": "SrLaAgSe2S", "space_group": "Cmcm", "property": "point defect", "of": {"defect": "F on S's site"}, "method": {"name": "HSE06 supercell at one k-point, with the atoms held where r²SCAN+rVV10 left them after a search in PBEsol, and corrected for its size", "program": "VASP 6.6.1, with our DFT code for the band gap and the permittivities, and pydefect 0.10.1 for the correction"}, "notes": ["Charges from +1 to −1 were calculated, in a supercell of 60 atoms whose images lie 10.8 Å apart. There, at one mean-value k-point, away from Γ, VASP relaxed 13 defect structures with PBEsol, and then, with r²SCAN+rVV10, the best at each charge that the defect held. A relaxation stops, often at its first step in the second functional, once it is predicted to gain under 4 meV more in the first or 8 meV in the second, and that gain is counted. One that runs out of steps may have up to 50 meV left. The size correction (after Kumagai and Oba) uses a static permittivity of 12.6 to 18.0 by axis.", "Only the nearest neighbours are listed, so longer bonds may be left out.", "The remaining notes are on the crystal's structure and ground state.", "r²SCAN+rVV10 puts Cu's and Ag's filled d levels too high, so such a compound's gap is typically 0.6 to 1.1 eV too narrow, and can close."], "caution": "Some of these results are doubtful; see the notes after them.", "values": {"host_band_gap_eV": 2.31, "stable_charges": null, "transition_levels": [{"charges": "+1/-1", "above_valence_band_eV": null, "below_conduction_band_eV": null}]}, "structure": {"cell": {"a": 4.251, "b": 13.63, "c": 10.77}, "sites": [["Ag", "4c", 0, 0.4772, 0.25], ["Sr", "4c", 0, 0.7426, 0.25], ["La", "4a", 0, 0, 0], ["Se", "8f", 0, 0.352, 0.065], ["S", "4c", 0, 0.0852, 0.25]], "relaxed_in": "r²SCAN+rVV10", "starting_structure": "a calculated one from the Open Quantum Materials Database"}, "ground_state": {"method": "r²SCAN+rVV10", "program": "our DFT code", "energy_above_hull_meV_per_atom": 26, "magnetic_order": "none"}, "notes_on_the_results": {"notes": ["VASP then ran HSE06 on two of the defect's structures and on the perfect cell, with the atoms held. Those are the states that were stable in r²SCAN or might become so, and the hybrid hasn't tested any other charge. The valence-band top is the perfect cell's highest level, moved by r²SCAN's step from its k-point to the true top, and the gap of 2.3 eV is HSE06's by our DFT code.", "As the Fermi level rises through the gap, the defect's charge seems to go from +1 to −1. (+1/−1) isn't settled: at a charge of 0, the search for a trapped electron found only one that has at most a quarter of its orbital on any one atom, and whose depth this method can't give. Such a carrier can still be a small polaron that one atom shares with its neighbours. By r²SCAN or r²SCAN+rVV10, with the self-interaction taken out, most that we examined had over two thirds of their orbital on seven atoms. Whatever that state's energy, the charges +1 and −1 cross 1.87 eV above the valence-band top and 0.44 eV below the conduction-band bottom, so the donor level is at least that deep. The charge of −1 may not be stable at all, since the state at a charge of 0 may lie lower.", "Counting from the valence-band top, the study from r²SCAN+rVV10's energies, in the same gap, has (+1/−1) unsettled at 1.73 eV.", "At a charge of +1, it has 1 La at 2.44 Å and 2 Sr at 2.67 Å, where S had 2 Ag at 2.59 Å, 2 La at 2.93 Å and 2 Sr at 3.02 Å (of which 2 Ag are now 3.26 Å away and 1 La is now 3.75 Å away), and lies 0.6 Å off the site. At a charge of −1, it has 2 Sr at 2.42 Å and 1 La at 2.52 Å, where S had 2 Ag at 2.59 Å, 2 La at 2.93 Å and 2 Sr at 3.02 Å (of which 2 Ag are now 3.17 Å away and 1 La is now 4.49 Å away), and lies 1.3 Å off the site, and 2 Ag atoms have moved 0.8 Å off their sites.", "Much of the conduction-band bottom lies on La, whose 4f levels r²SCAN+rVV10 misplaces, so the defect's levels are less sure than usual."], "on_the_method": {"known_error": "Twenty donors' levels were 0.13 eV from measured ones on average, but the eight deeper than 0.1 eV were 0.3 off and the worst 1.2."}}, "run_times": {"this_property": ["Our DFT code, r²SCAN single point, 2 runs (12 atoms): 12 s (48 k-points) and 20 s (144 k-points) on 4 vCPUs (AMD EPYC).", "Our DFT code, r²SCAN single point with band energies, 2 runs (12 atoms, 48 k-points): 16 s (bands at 16 k-points) and 19 s (bands at 52 k-points) on 4 vCPUs (AMD EPYC).", "Our DFT code, HSE06 single point with band energies (12 atoms, 48 k-points, bands at 2 k-points): 2.5 min on 16 vCPUs (AMD EPYC).", "Our DFT code, r²SCAN single point with band energies (12 atoms, 96 k-points, bands at 4 k-points): 20 s on 4 vCPUs (AMD EPYC).", "Our DFT code, r²SCAN DFPT Γ-point phonons, permittivity and Born charges with their ground state (12 atoms, 81 k-points, further k-points of its own for the field's response): 72 s on 16 vCPUs (AMD EPYC).", "pydefect, finite-size charge corrections, 17 runs: 2 to 3 s each on 4 vCPUs, summing to 42 s.", "Its runs, timed or not, include those on the perfect crystal, and the semilocal search for the defect's structures."]}}